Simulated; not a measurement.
{"formula": "Bi(BF4)3", "space_group": "P6_3/m", "property": "dielectric response", "method": {"name": "r²SCAN perturbation theory, at 0 K", "program": "dft", "known_error": "In our tests of r²SCAN on salts of Pb or Bi, without spin–orbit coupling, the static permittivity was typically 17% from the measured one and up to 68% (12 crystals), and no electronic permittivity under 10 was compared with a measurement."}, "notes": ["The indices and the reflectance, at normal incidence, hold well below the gap and above the vibrations, and the polarisability is by Clausius and Mossotti's relation. A single permittivity is a mean over directions, and the single index and the reflectance follow from the mean electronic permittivity. The principal indices are listed lowest first, and the birefringence is their spread.", "Tensors have x along a and y in the plane of a and b, and a Born tensor is that of the atom at its site's listed position, with a row for each direction of the field. An element's sites are numbered in the structure's order.", "The listed frequencies are harmonic, at Γ and transverse, with each degenerate set given once. Stability away from Γ wasn't calculated.", "The remaining notes are on the crystal's structure and ground state.", "Without spin–orbit coupling, the gap in r²SCAN of a compound of Pb, Bi or Po can be far wider than the real one, as it is in PbTe and Bi₂Te₃.", "With spin–orbit coupling a gap in r²SCAN is usually too narrow, so it needn't be nearer the real one than the gap without."], "values": {"static_permittivity": 9.04, "electronic_permittivity": 2.12, "ionic_permittivity": 6.93, "refractive_index": 1.45, "principal_refractive_indices": [1.444, 1.444, 1.476], "birefringence": 0.032, "reflectance_below_the_gap": 0.034, "electronic_polarisability_Å3_per_formula_unit": 12.9, "static_permittivity_tensor": [[7.13, 0, 0], [0, 7.13, 0], [0, 0, 12.9]], "electronic_permittivity_tensor": [[2.08, 0, 0], [0, 2.08, 0], [0, 0, 2.18]], "born_charges_e": [{"site": "Bi", "mean": 4.45, "tensor": [[4.18, -0.18, 0], [0.18, 4.18, 0], [0, 0, 5.0]]}, {"site": "B", "mean": 2.66, "tensor": [[2.11, 0.24, 0], [-0.42, 2.99, 0], [0, 0, 2.88]]}, {"site": "F1", "mean": -1.06, "tensor": [[-1.06, -0.93, 0], [-0.57, -1.57, 0], [0, 0, -0.56]]}, {"site": "F2", "mean": -0.79, "tensor": [[-0.97, -0.29, 0], [-0.22, -0.82, 0], [0, 0, -0.59]]}, {"site": "F3", "mean": -1.14, "tensor": [[-1.16, -0.13, 0.86], [-0.07, -0.58, 0.06], [0.87, 0.05, -1.7]]}], "infrared_active_frequencies_cm-1": [94, 103, 126, 132, 141, 163, 339, 345, 499, 509, 524, 757, 870, 889, 1271], "permittivity_that_each_adds": [0.91, 3.04, 0.0, 1.77, 0.13, 0.16, 0.02, 0.01, 0.03, 0.02, 0.02, 0.05, 0.34, 0.33, 0.08], "other_optical_frequencies_cm-1": [56, 57, 66, 70, 72, 98, 101, 103, 119, 122, 131, 140, 142, 148, 155, 157, 166, 180, 192, 192, 338, 349, 353, 353, 356, 358, 497, 505, 507, 508, 517, 518, 520, 523, 544, 752, 758, 780, 872, 876, 887, 909, 920, 1000, 1260, 1285, 1334], "highest_polar_longitudinal_frequency_cm-1": 1316}, "structure": {"cell": {"a": 8.947, "c": 5.754}, "sites": [["Bi", "2c", "1/3", "2/3", 0.25], ["B", "6h", 0.3836, 0.0923, 0.25], ["F", "6h", 0.0245, 0.4738, 0.25], ["F", "6h", 0.2123, 0.0115, 0.25], ["F", "12i", 0.2018, 0.7456, 0.5515]], "relaxed_in": "r²SCAN", "starting_structure": "a guess, made by putting other elements into another crystal's structure, and relaxing or resizing it with learned potentials"}, "ground_state": {"method": "r²SCAN", "program": "dft", "energy_above_hull_meV_per_atom": 0, "magnetic_order": "none"}, "notes_on_the_results": {"notes": ["Of the 6.93 that the ions add to the mean permittivity, 3.04 comes from the vibration at 103 cm⁻¹ (kinetic energy 54% Bi and 44% F), 1.77 from that at 132 cm⁻¹ (67% F and 27% Bi) and 0.91 from that at 94 cm⁻¹ (75% F and 21% Bi). The polar vibrations' mean frequency, weighted by what each adds and taken over inverse squares, is 117 cm⁻¹.", "The lowest optical vibration's kinetic energy is 99% F, and the highest one's 75% B and 25% F.", "The structure's symmetry forbids piezoelectricity."]}, "run_times": {"this_property": ["r²SCAN DFPT Γ-point phonons, permittivity and Born charges with their ground state (32 atoms, 36 k-points, further k-points of its own for the field's response): 67 s on 16 vCPUs (AMD EPYC)."]}}